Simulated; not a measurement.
{"formula": "Ag5CuCl8", "space_group": "I-4", "property": "magnetic ground state among collinear orders", "method": {"name": "r²SCAN+rVV10", "program": "dft", "known_error": "On oxides and halides that come out as metals without a U in our tests, it told rightly whether a magnet has a net moment or is an antiferromagnet in 25 of 44, and gave moments to 32 of 38 that have no magnetic order. Its competing phases and elements may have used any of our builds. Put on one zero, their energies agreed within 0.13 meV per atom in nine of ten, but about one magnetic run in fifty ended in another state."}, "notes": ["The moments are spins alone, and a site's is that within a sphere whose radius is about 0.4 of its atom's shortest bond.", "A label such as Ag1 counts that element's sites, in the structure's order.", "r²SCAN binds monovalent Cu in halides too weakly against divalent Cu and the metal, by 0.3 to 0.5 eV for each Cu atom in our tests against measurement. So it makes the real CuCl, CuBr and CuI unstable, and halides with less Cu too stable.", "Without a U, r²SCAN+rVV10 can turn an insulating oxide or halide with moments into a metal.", "r²SCAN+rVV10 can give a metal moments that are too large, or that the real one lacks, and can choose the wrong order."], "caution": "Some of these results are doubtful; see the notes after them.", "values": {"magnetic_order": "ferromagnetic", "kind_of_order_is_decided_in_this_method": true, "net_moment_μB_per_formula_unit": 1.7, "magnetisation_T": 0.064, "site_moments_μB": {"Ag1": 0.05, "Ag2": 0.09, "Cu": 0.53, "Cl1": 0.09, "Cl2": 0.07}, "spin_polarisation_at_fermi_level_percent": -25, "list_of_orders": [{"order": "parallel spins", "energy_meV_per_magnetic_atom": 0}, {"order": "spins opposed in half of the Cu–Cu pairs at 7.40 Å", "energy_meV_per_magnetic_atom": 10.4}, {"order": "spins opposed in 3/4 of the Cu–Cu pairs at 7.40 Å", "energy_meV_per_magnetic_atom": 10.9}, {"order": "spins opposed in all of the Cu–Cu pairs at 7.40 Å", "energy_meV_per_magnetic_atom": 11.3}]}, "structure": {"cell": {"a": 8.791, "c": 8.014}, "sites": [["Ag", "2a", 0, 0, 0], ["Ag", "8g", 0.207, 0.2618, 0.6071], ["Cu", "2c", 0, 0.5, 0.25], ["Cl", "8g", 0.0282, 0.2542, 0.3369], ["Cl", "8g", 0.0544, 0.2712, 0.8857]], "relaxed_in": "r²SCAN+rVV10", "starting_structure": "a calculated one from the Alexandria database"}, "ground_state": {"method": "r²SCAN+rVV10", "program": "dft", "energy_above_hull_meV_per_atom": 36}, "notes_on_the_results": {"notes": ["By their coarse meshes of k-points, the list's energies can be several meV off.", "The polarisation is averaged over about 0.1 eV, and is negative since it favours the minority spin.", "This is the lowest state found from 21 collinear starts. The list's distances and energies, per Cu, are from rougher runs with fewer k-points, on the structure relaxed from parallel spins. With the full k-points, and relaxed only where that promised a gain, the best other state lies 10.8 meV per Cu higher. The list leaves out the state without moments, which lies at +250.", "The ground state's Fermi level lies about 0.3 eV below a gap of about 2.2 eV, with 2 holes between them for every 14 atoms. It isn't a half-metal: the majority spin has a gap of 2.43 eV, but the Fermi level lies 0.10 eV below it."]}}